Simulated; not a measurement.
{"step": "CH3C(N)NCH2O* + O* → CH3C(N)NCHO* + OH*", "face": "Cu(111)", "about": "Part of a network of reactions for the thermal atomic layer deposition of Cu on itself. The slab was cut from the crystal at rev-vdW-DF2's lattice (a = 3.608 Å), and is 6.2 Å thick, with its lowest 50% of atoms held. In rev-vdW-DF2's tests of this slab with Cl, CO and an adatom, a finer k-mesh than the energies' moved an energy of adsorption by up to 0.02 eV (1.4%), a wider cell (where the site was the same) by 0.03 eV (2.2%), and more held layers by 0.04 eV (3.0%), where the percentages are of those energies' mean size.", "method": "Plane-wave PAW DFT in our DFT code. rev-vdW-DF2 made the structures and vibrations, from starts that learned potentials proposed, and r²SCAN+rVV10, optB88-vdW and RPBE are single points on those structures. optB88-vdW is close kin to rev-vdW-DF2, so their agreement shows little, and RPBE has no dispersion, so it binds large fragments too weakly. A star marks what is adsorbed. Each fragment is alone in its cell on a clean face, where a film that grows is crowded and rough. Energies are electronic, with no zero-point energy unless they say so. The slab is Cu64, with its lowest 32 atoms held, in a cell of 0.90 nm² by 22.5 Å, with a dipole correction. Its k-mesh is 2×2 shifted for structures and 4×4 shifted for energies, which are extrapolated from a Gaussian smearing of 0.2 eV. Each energy had a search for lower electronic states. rev-vdW-DF2's also tested for a magnet, and the other methods have spin only where it found one. Wavenumbers are with the slab held still, so by the reduced mass the stretch of a bond to one of its atoms is too low, by up to about half where that atom is much the lighter. Reactants and products are each at their lowest found, and apart, from runs that aren't among those timed here. Atoms count as bonded within 1.22 times the sum of their covalent radii plus 0.1 Å, and hollows of different stacking aren't told apart.", "search": "The learned potential PET-MAD began 18 scans and 40 guesses with the bonds half made, and refined the lowest, which it also tried at 24 other places. Another learned potential climbed from 32 copies of the lowest tops. DFT tried 3 of the lowest paths, and a lower one may exist. Moves between sites and conformers are taken to be faster than the step. One calculator jumped between all these structures, which is the likely cause of any warning on its trajectory's energy.", "known_errors": ["Against 15 barriers of small molecules on Ru, Rh, Ir and NiAl, derived from measurements (three are those of functionals that match molecular beams, one of them RPBE), the mean absolute error was 0.41 eV (46% of the mean size) in rev-vdW-DF2, 0.50 (55%) in r²SCAN+rVV10, 0.35 (39%) in optB88-vdW and 0.16 (18%) in RPBE. On average rev-vdW-DF2 put the 7 from the gas 0.56 eV (77%) too low, the 5 splittings on the surface 0.29 eV (31%) too low and the 3 recombinations 0.28 eV (22%) too high. In rev-vdW-DF2, 29 differences between them of over 0.2 eV (0.87 on average) were 58% off, and 86% had the right sign. So rev-vdW-DF2 missed our pass mark (0.2 eV and 25%, with differences under 50% off and 85% right in sign). RPBE met it. Trends between faces are barely tested. No measured case had a halogen, a precursor or a large ligand, or was on Mo or a silicide.", "A random 162 steps were searched again on PET-MAD alone, about three times as hard and from another seed. In rev-vdW-DF2 its top was over 0.1 eV lower (about 14% of a typical barrier) in 24, and that much higher in 11. Only 10 of the lower ones were converged saddles that lead to the products, and those were at most 0.5 eV lower.", "As a test of the program alone, VASP made r²SCAN+rVV10 single points on the same structures for 1099 steps of smaller fragments without spin. Its barriers differed from our DFT code's by a mean 0.004 eV (0.6% of their mean size), and by at most 0.03."], "outcome": "The top is a saddle that was converged on DFT's forces, with a negative curvature along its mode. DFT relaxations from its two sides gave the structures before and after it. Those could stop at 0.05 eV/Å, so either may be a shelf and no true minimum.", "top_above_the_reactants_eV": {"rev-vdW-DF2": 0.86, "r²SCAN+rVV10": 1.05, "optB88-vdW": 0.9, "RPBE": 0.88, "range": "0.19 eV, 21% of their mean size (0.19 eV without RPBE)"}, "reaction_energy_eV": {"rev-vdW-DF2": -0.94, "r²SCAN+rVV10": -0.89, "optB88-vdW": -0.93, "RPBE": -1.1, "range": "0.21 eV, 22% of their mean size (0.05 eV without RPBE)", "signs": "agree"}, "rates": {"about": "By transition-state theory, at kT/h over the highest in free energy of the top and the two sides, with no tunnelling, diffusion or count of equivalent paths. Where two fragments meet, a constant is per site, and is to be multiplied by both coverages. The adsorbate's atoms vibrate harmonically on a rigid slab, with imaginary modes and those under 50 cm⁻¹ raised to that, which understates the entropy of what is loosely bound.", "°C": [200, 300, 400], "forward": {"rev-vdW-DF2_zero_point_change_to_the_top_eV": -0.16, "rev-vdW-DF2_prefactor_over_the_top_at_300_°C_per_s": "4.6e+12", "log10_rate_constant_per_s": {"rev-vdW-DF2": [5.2, 6.5, 7.5], "r²SCAN+rVV10": [3.1, 4.8, 6.1], "optB88-vdW": [4.8, 6.2, 7.2], "RPBE": [5.0, 6.4, 7.4], "range": [2.1, 1.7, 1.4], "range_without_RPBE": [2.1, 1.7, 1.4]}}, "backward": {"rev-vdW-DF2_zero_point_change_to_the_top_eV": -0.12, "rev-vdW-DF2_prefactor_over_the_top_at_300_°C_per_s": "6.1e+11", "log10_rate_constant_per_s": {"rev-vdW-DF2": [-6.0, -3.0, -0.8], "r²SCAN+rVV10": [-7.6, -4.2, -1.9], "optB88-vdW": [-6.3, -3.2, -1.0], "RPBE": [-7.9, -4.5, -2.1], "range": [1.9, 1.5, 1.3], "range_without_RPBE": [1.6, 1.2, 1.1]}}}, "in_rev-vdW-DF2": {"apart": {"CH3C(N)NCH2O*": "N to 3 Cu; N to 1 Cu; O to 2 Cu", "O*": "O to 3 Cu", "CH3C(N)NCHO*": "N to 3 Cu; N to 1 Cu; O to 1 Cu", "OH*": "O to 3 Cu"}, "along_the_path": {"before": {"eV_against_the_top_on_the_structures_mesh": -0.8, "parting_C8–H10_Å": 1.11, "forming_H10–O12_Å": 3.77, "bonded": "N to 3 Cu; N to 1 Cu; O to 2 Cu; O to 3 Cu"}, "top": {"eV_against_the_top_on_the_structures_mesh": 0.0, "parting_C8–H10_Å": 1.29, "forming_H10–O12_Å": 1.42, "bonded": "C to 1 Cu; N to 3 Cu; N to 1 Cu; O to 1 Cu; O to 3 Cu"}, "after": {"eV_against_the_top_on_the_structures_mesh": -1.84, "parting_C8–H10_Å": 3.32, "forming_H10–O12_Å": 0.97, "bonded": "N to 3 Cu; N to 1 Cu; O to 1 Cu; O to 3 Cu"}}, "at_the_top": {"bonds_to_the_slab_Å": {"C5–Cu(s)": [2.35], "N6–Cu(s)": [1.93, 1.97, 2.05], "N7–Cu(s)": [2.0], "O11–Cu(s)": [1.97], "O12–Cu(s)": [1.96, 1.97, 1.97]}, "own_bonds_Å": {"C1–C5": 1.5, "C5–N6": 1.34, "C5–N7": 1.37, "N7–C8": 1.43, "C8–H10": 1.29, "C8–O11": 1.34}, "bader_charge_e": -2.01, "bader_charges_e": {"C1": 0.02, "C5": 0.92, "N6": -1.16, "N7": -1.05, "C8": 0.85, "O11": -1.05, "O12": -0.97}, "work_function_eV": {"clean": 5.02, "with_it": 4.57}, "d_band_centre_of_the_bonded_atoms_when_clean_eV": -2.44, "largest_move_of_a_slab_atom_Å": 0.25, "wavenumbers_cm-1": "1346i 90 123 132 166 224 246 268 303 318 327 343 405 472 532 569 614 651 881 989 1002 1044 1083 1164 1197 1233 1270 1319 1341 1345 1427 1431 2864 2936 2994 3057", "structure_Å": "C1 0.00 0.00 3.29; H2 -0.09 -1.09 3.32; H3 1.07 0.28 3.23; H4 -0.41 0.42 4.22; C5 -0.75 0.55 2.10; N6 -1.44 -0.28 1.30; N7 -0.72 1.89 1.83; C8 0.19 2.77 2.47; H9 0.19 2.71 3.58; H10 1.33 2.26 2.16; O11 0.20 4.03 2.02; O12 2.32 1.78 1.26; Cu(s) -0.06 0.25 -0.13; Cu(s) -2.76 0.31 0.02; Cu(s) -1.38 -1.94 0.24; Cu(s) -1.44 2.49 0.06; Cu(s) -0.12 4.68 0.19; Cu(s) 2.45 0.21 0.10; Cu(s) 1.19 2.52 -0.18; Cu(s) 3.75 2.54 0.13"}}, "run_times": ["a search for a fragment's poses with the learned potential PET-MAD (75 atoms): 855 s on 16 vCPUs (Intel Xeon).", "a search for a step's saddles with the learned potential PET-MAD (76 atoms): 2,035 s on 16 vCPUs (Intel Xeon).", "rev-vdW-DF2 search for a saddle and its ends in our DFT code, with the learned potential PET-MAD choosing the steps (76 atoms): 1,132 s on 16 vCPUs (Intel Xeon).", "rev-vdW-DF2 relaxation of a slab in our DFT code (64 atoms): 33 s on 16 vCPUs (AMD EPYC).", "rev-vdW-DF2 single point on a slab in our DFT code, with a search for lower electronic states, 3 runs (64 to 76 atoms): 61 to 806 s each on 16 vCPUs (AMD EPYC, Intel Xeon).", "r²SCAN+rVV10 single point on a slab in our DFT code, with a search for lower electronic states, 2 runs (64 to 76 atoms): 156 to 353 s each on 16 vCPUs (AMD EPYC, Intel Xeon).", "optB88-vdW single point on a slab in our DFT code, with a search for lower electronic states, 2 runs (64 to 76 atoms): 51 to 149 s each on 16 vCPUs (AMD EPYC, Intel Xeon).", "RPBE single point on a slab in our DFT code, with a search for lower electronic states, 2 runs (64 to 76 atoms): 42 to 143 s each on 16 vCPUs (AMD EPYC, Intel Xeon).", "searches for saddles and their ends with a learned potential, and not DFT (76 atoms): 13 s on one shared H100.", "rev-vdW-DF2 force constants of an adsorbate by finite differences in our DFT code, 2 runs (76 atoms): 476 to 541 s each on 16 vCPUs (AMD EPYC)."]}